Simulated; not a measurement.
{"formula": "CsSb(PO4)2", "space_group": "P-3", "property": "a calculation that gave no result", "of": {"calculation": "band gap's change with temperature"}, "method": {"name": "the non-adiabatic theory of Allen, Heine and Cardona, with r²SCAN's electrons and harmonic phonons from displaced atoms in a supercell", "program": "VASP 6.6.1, and our DFT code for the ground state and the response to a field"}, "notes": ["The remaining notes are on the crystal's structure and ground state.", "The gap in r²SCAN is typically 20 to 30% too narrow, by our tests."], "structure": {"cell": {"a": 4.851, "c": 9.269}, "sites": [["Cs", "1a", 0, 0, 0], ["Sb", "1b", 0, 0, 0.5], ["P", "2d", "1/3", "2/3", 0.3123], ["O", "2d", "1/3", "2/3", 0.1528], ["O", "6g", 0.0551, 0.3498, 0.3745]], "relaxed_in": "r²SCAN", "starting_structure": "a measured one from the Crystallography Open Database"}, "ground_state": {"method": "r²SCAN", "program": "our DFT code", "energy_above_hull_meV_per_atom": 0, "magnetic_order": "none"}, "notes_on_the_results": {"notes": ["In r²SCAN it has an imaginary phonon, of 3i meV, away from Γ, so there are no harmonic vibrations to average over. So soft a mode depends on the functional and the meshes, and needn't mean that the crystal distorts. That phonon's wave vector is (0.5, 0, 0), in the reciprocal axes of the cell that is given."]}, "run_times": {"this_calculation": ["Our DFT code, r²SCAN single point, 8 runs (12 atoms): from 7 s (75 k-points) to 10 s (243 k-points) on 4 vCPUs (AMD EPYC), summing to 74 s.", "Our DFT code, r²SCAN DFPT permittivity and Born charges with their ground state (12 atoms, 75 k-points, further k-points of its own for the field's response): 12 s on 16 vCPUs (AMD EPYC).", "The learned potential PET-OMAD, relaxation, and quasi-harmonic phonons in supercells (12-atom unit cell): 68 s on 4 vCPUs (Intel Xeon).", "Our DFT code, r²SCAN single point with band energies, 7 runs (12 atoms, 75 k-points): from 8 s (bands at 38 k-points) to 10 s (bands at 40 k-points) on 4 vCPUs (AMD EPYC), summing to 63 s.", "The learned potential PET-MAD, relaxation, and quasi-harmonic phonons in supercells (12-atom unit cell): 1.7 min on 4 vCPUs (Intel Xeon)."]}}